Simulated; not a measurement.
{"subject": "Segregation of Mo in place of Ru to the coincidence interface of RuAl(110) with Ta-terminated WC-type TaN(0001)", "series": ["Guests in place of Ru at the coincidence interface of RuAl(110) with Ta-terminated WC-type TaN(0001), in which the guest changes", "Mo in place of Ru at the interfaces of RuAl (CsCl type), in which the other material or the faces that meet changes"], "method": "Plane-wave PAW r²SCAN, at a cutoff of 510 eV, with no spin–orbit coupling, zero-point energy or entropy. The periodic cell has 284 sites and one guest for every 1.51 nm² of the interface, 10.3 Å from its images. Its size is fixed, and its second interface, whose atoms are held, is 13.0 Å away across the RuAl. The learned potential PET-MAD proposed forms at the interface from 58 starts. r²SCAN relaxed 10 of those forms, mostly the likeliest to be lowest. The perfect crystal, in a cell of 128 sites, was searched likewise. Throughout, the perfect crystal included, the guest replaces one Ru atom. It may prefer another sort of site, which isn't compared here. A guest beside a vacancy wasn't tried, and a large one may lie lower there. Nor was it tried on the sites of the TaN or inside that, where it may lie lower. Relaxations ran to 0.015 eV/Å, looser than the program's default, on 3 k-points with a Gaussian smearing of 0.25 eV. Each energy is a single point on 18 k-points, at a smearing of 0.15 eV, with a search for lower electronic states, extrapolated to no smearing. In those the program solves a few k-points and interpolates to the rest, which isn't its default, and the search's trials take a coarser mesh. The other cells' meshes are about as dense. The other methods are such single points on r²SCAN's lowest structures, scaled to their own volume of RuAl: PBEsol (480 eV, lengths × 0.9975) and RPBE (480 eV, lengths × 1.0131). Neighbours are an element's atoms up to 1.25 times as far as its nearest. A segregation energy is a form's energy less that of the guest's lowest form in the perfect crystal, so a negative one means that the interface binds it. Whether the guest would dissolve or precipitate isn't tested.", "known_errors": "In our tests on 6 cases at interfaces, twice the area moved the lowest segregation energy by 0.04 eV on average (8% of the mean size, and at most 0.11 eV), and the change in the work of separation by 0.07 eV on average (8% of the mean size, and at most 0.18 eV). Harder searches on other potentials found a form over 0.05 eV lower, in the bulk or at the interface, in none of 20 random cases, and on the faces in 4 of 20. None of those tests had a compound wire or SiO2. ", "lab_check": "Too few measurements could be compared to pass or fail our segregation energies at interfaces. Against the only one, a loosely measured enthalpy at Al's interface with Al₂O₃, r²SCAN bound the guest too weakly, by 57% of the measured size.", "clean_interface": {"method": "r²SCAN", "surface_cells_of_wire_and_partner": [6, 10], "angle_between_their_shortest_lattice_vectors_deg": 24.7, "wire_strain_percent": 0, "partner_principal_strains_percent": [1.6, -0.5], "wire_thickness_A": 13.0, "partner_thickness_A": 11.1, "wire_atoms_in_a_full_layer": 24, "wire_atoms_added_at_the_interface": 0, "wires_outer_layers": [{"atoms": 24, "spacing_from_the_partners_first_layer_A": 2.37}], "pairs_across_the_interface": {"Al-N": {"shortest_A": 3.94}, "Al-Ta": {"shortest_A": 2.65, "within_3.49_A": {"pairs_per_nm2": 17.2, "mean_A": 2.93}}, "Ru-N": {"shortest_A": 3.7}, "Ru-Ta": {"shortest_A": 2.45, "within_3.79_A": {"pairs_per_nm2": 31.8, "mean_A": 3.04}}}, "work_of_separation_J_m2": 5.07, "work_of_parting_one_layer_within_the_wire_J_m2": 4.23, "found_by": "learned potentials' searches over translations and the number of the wire's formula units, with the lowest forms relaxed in r²SCAN. The orientation and termination were chosen, and the interface was kept sharp."}, "in_the_perfect_crystal": [{"form": "in place of Ru", "r²SCAN": {"site_without_the_guest": {"neighbours": "8 Al at a mean 2.58 Å and 6 Ru at a mean 2.98 Å", "Voronoi_volume_A3": 13.3}, "guest_to_neighbours_A": {"Ru": [2.61, 2.69, 2.86, 2.92, 3.04, 3.08], "Al": [2.65, 2.66, 2.72, 2.73, 2.74, 2.75, 2.79, 2.8]}, "guest_Voronoi_volume_A3": 14.2, "largest_move_of_the_host_A": 0.23, "guest_Bader_charge_e": -0.12}}], "at_the_interface": [{"form": "in place of Ru, 1.0 Å from the plane", "such_places_per_nm2": 1.32, "r²SCAN": {"site_without_the_guest": {"neighbours": "6 Al at a mean 2.67 Å, 3 Ta at a mean 2.85 Å and 4 Ru at a mean 3.01 Å", "Voronoi_volume_A3": 14.7}, "guest_to_neighbours_A": {"Al": [2.64, 2.68, 2.74, 2.75, 2.75, 2.85], "Ta": [2.66, 2.74, 3.23], "Ru": [2.72, 2.82, 3.06, 3.2]}, "guest_Voronoi_volume_A3": 15.3, "largest_move_of_the_host_A": 0.11, "guest_Bader_charge_e": -0.52, "segregation_energy_eV": -0.05}}, {"form": "in place of Ru, 3.3 Å from the plane", "such_places_per_nm2": 1.32, "r²SCAN": {"site_without_the_guest": {"neighbours": "8 Al at a mean 2.59 Å and 6 Ru at a mean 3.01 Å", "Voronoi_volume_A3": 13.4}, "guest_to_neighbours_A": {"Ru": [2.5, 2.55, 2.86, 3.03], "Al": [2.62, 2.66, 2.73, 2.73, 2.74, 2.76, 2.79, 2.88]}, "guest_Voronoi_volume_A3": 14.2, "largest_move_of_the_host_A": 0.27, "guest_Bader_charge_e": -0.13, "segregation_energy_eV": 0.0}}, {"form": "in place of Ru, 3.3 Å from the plane", "such_places_per_nm2": 1.32, "r²SCAN": {"site_without_the_guest": {"neighbours": "8 Al at a mean 2.59 Å and 6 Ru at a mean 3.02 Å", "Voronoi_volume_A3": 13.4}, "guest_off_that_site_A": 0.32, "guest_to_neighbours_A": {"Ru": [2.51, 2.55, 2.85, 3.03], "Al": [2.64, 2.65, 2.72, 2.73, 2.74, 2.75, 2.8, 2.88]}, "guest_Voronoi_volume_A3": 14.3, "largest_move_of_the_host_A": 0.28, "guest_Bader_charge_e": -0.13, "segregation_energy_eV": 0.03}}, {"form": "in place of Ru, 1.0 Å from the plane", "such_places_per_nm2": 1.32, "r²SCAN": {"site_without_the_guest": {"neighbours": "3 Ta at a mean 2.82 Å, 6 Al at a mean 2.66 Å and 4 Ru at a mean 3.01 Å", "Voronoi_volume_A3": 14.6}, "guest_to_neighbours_A": {"Ta": [2.6, 2.83, 3.11], "Al": [2.68, 2.68, 2.71, 2.74, 2.75, 2.82], "Ru": [2.71, 2.83, 3.12, 3.15]}, "guest_Voronoi_volume_A3": 15.1, "largest_move_of_the_host_A": 0.1, "guest_Bader_charge_e": -0.56, "segregation_energy_eV": 0.04}}, {"form": "in place of Ru, 3.4 Å from the plane", "such_places_per_nm2": 1.32, "r²SCAN": {"site_without_the_guest": {"neighbours": "8 Al at a mean 2.56 Å and 6 Ru at a mean 3.02 Å", "Voronoi_volume_A3": 13.1}, "guest_to_neighbours_A": {"Ru": [2.52, 2.56, 2.66, 3.09], "Al": [2.57, 2.65, 2.66, 2.71, 2.72, 2.74, 2.8, 2.83]}, "guest_Voronoi_volume_A3": 13.9, "largest_move_of_the_host_A": 0.29, "guest_Bader_charge_e": -0.25, "segregation_energy_eV": 0.06}}, {"form": "in place of Ru, 1.1 Å from the plane (the roomiest site)", "such_places_per_nm2": 1.32, "r²SCAN": {"site_without_the_guest": {"neighbours": "2 Ta at a mean 2.75 Å, 6 Al at a mean 2.64 Å and 4 Ru at a mean 3.07 Å", "Voronoi_volume_A3": 14.8}, "guest_to_neighbours_A": {"Ta": [2.55, 3.04], "Al": [2.63, 2.63, 2.65, 2.69, 2.77, 2.87], "Ru": [2.73, 2.84, 3.13]}, "guest_Voronoi_volume_A3": 15.3, "largest_move_of_the_host_A": 0.15, "guest_Bader_charge_e": -0.64, "segregation_energy_eV": 0.13}}, {"form": "in place of Ru, 3.3 Å from the plane (the tightest site)", "such_places_per_nm2": 1.32, "r²SCAN": {"site_without_the_guest": {"neighbours": "8 Al at a mean 2.55 Å and 6 Ru at a mean 3.03 Å", "Voronoi_volume_A3": 13.0}, "guest_to_neighbours_A": {"Ru": [2.5, 2.64, 2.81, 3.06], "Al": [2.57, 2.63, 2.64, 2.68, 2.71, 2.75, 2.75, 2.78]}, "guest_Voronoi_volume_A3": 13.8, "largest_move_of_the_host_A": 0.26, "guest_Bader_charge_e": -0.43, "segregation_energy_eV": 0.33}}], "lowest_form": {"segregation_energy_eV": {"r²SCAN": -0.05, "PBEsol": -0.16, "RPBE": -0.12}, "agreement": "In PBEsol and RPBE the interface binds the guest. In r²SCAN the value is within 0.05 eV of zero. They span 0.11 eV, or 69% of the largest."}, "cohesion": {"method": "The cell is parted between its two materials by 13 Å of vacuum, with a dipole correction, and relaxed. The change in the work of separation is the guest's energy on the faces less that in its lowest form at the interface (Rice and Wang's measure), so a positive one strengthens it and a negative one embrittles it. This is ideal brittle parting, with no plasticity, and it matters only as far as the guest gathers there. r²SCAN relaxed 8 of the potential's forms on the faces. The two materials stay joined at the cell's second interface.", "lab_check": "This sort missed its lab check, of the sign of a guest's effect on adhesion. With the guest in the lowest form that counted on either face, r²SCAN (in some cases r²SCAN+rVV10) had the right sign in 12 of 13 cases where it lowers a measured adhesion, and in 6 of 11 where it raises one (3 of 11 before we found values on oxides' faces unsound, and stopped counting them). With the guest kept on the wire's face those were 9 of 13 and 9 of 11. Most of the measurements are loose, and a bare face can be far more reactive than a real one.", "doubts": ["Some of these results are doubtful; see the notes after them."], "with_the_guest_on_the_face_of_the_wire": {"form": "in place of Ru, 1.7 Å beneath the outermost plane of the face of RuAl", "r²SCAN": {"site_without_the_guest": {"neighbours": "8 Al at a mean 2.58 Å and 6 Ru at a mean 2.98 Å", "Voronoi_volume_A3": 13.2}, "guest_off_that_site_A": 0.38, "guest_to_neighbours_A": {"Ru": [2.41, 2.41, 2.94, 2.94], "Al": [2.73, 2.73, 2.73, 2.74, 2.76, 2.76, 2.89, 2.89]}, "guest_Voronoi_volume_A3": 14.2, "largest_move_of_the_host_A": 0.48, "guest_Bader_charge_e": 0.14, "change_in_work_function_eV": -0.05, "segregation_energy_eV": -0.94}, "change_in_work_of_separation_eV_per_guest": {"r²SCAN": -0.89, "PBEsol": -0.79, "RPBE": -0.74}, "at_this_coverage": {"r²SCAN": {"J_m2": -0.09, "percent_of_the_clean_work": -1.9}}, "agreement": "The methods agree on the sign. In r²SCAN, PBEsol and RPBE it lowers the work of separation of the interface. They span 0.15 eV, or 17% of the largest."}, "with_the_guest_on_the_face_of_the_other_material": {"form": "1.9 Å beyond the outermost plane of the face of TaN, with one Ru site left empty on the other face", "r²SCAN": {"site_without_the_guest": {"neighbours": "6 Al at a mean 2.58 Å and 4 Ru at a mean 2.98 Å"}, "guest_to_neighbours_A": {"Ta": [2.56, 2.57, 2.57]}, "largest_move_of_the_host_A": 0.09, "guest_Bader_charge_e": -0.53, "change_in_work_function_eV": -0.4, "segregation_energy_eV": 0.3}, "change_in_work_of_separation_eV_per_guest": {"r²SCAN": 0.34, "PBEsol": 0.7, "RPBE": 0.31}, "at_this_coverage": {"r²SCAN": {"J_m2": 0.04, "percent_of_the_clean_work": 0.7}}, "agreement": "The methods agree on the sign. In r²SCAN, PBEsol and RPBE it raises the work of this parting, which isn't the easiest. They span 0.39 eV, or 56% of the largest."}, "notes_on_the_results": {"doubts": ["In r²SCAN, on the faces, the program questioned a state or an energy (lower_state_not_reached).", "In r²SCAN, on the faces, the cell without the guest is magnetic, which may be an artefact.", "In r²SCAN, on the faces, the program questioned a state or an energy (lower_energy_magnetic_state).", "The clean RuAl parts more easily within itself, so this isn't where the joint would break, and its own atoms may also gain by staying on the other face."]}}, "structure": {"about": "The lowest form at the interface, relaxed in r²SCAN, in Å, from the guest outwards. The interface is normal to z.", "cell": [[5.965, 8.436, 0.0], [-11.931, 8.436, 0.0], [0.605, -0.431, 24.019]], "atoms": "Mo 0.00 0.00 0.00; Al -1.47 -2.15 -0.46; Ta 0.99 -0.93 2.29; Al -1.40 2.28 -0.22; Ru 2.72 -0.01 -0.05; Ta -1.40 0.73 2.25; Al -1.41 0.05 -2.36; Al 1.54 2.23 -0.46; Al 1.52 -2.29 -0.15; Ru -2.81 0.13 -0.01; Al 1.56 0.08 -2.39; Ru 0.13 -2.05 -2.27; Ru 0.05 2.19 -2.33; Ta 1.26 2.02 2.19; Ta -1.71 -2.19 2.18; N -0.74 -0.79 3.70; N 1.96 0.47 3.69; Ru -2.92 -2.03 -2.36; Ru -2.81 2.21 -2.34; Ru -0.15 -4.28 -0.04; N -0.45 2.15 3.68; Ru 3.07 -2.02 -2.21; Ta 3.67 0.34 2.22; Ru 0.11 4.37 0.02; Ru 3.10 2.15 -2.29; Ru 0.11 0.07 -4.43; Ta -1.16 3.71 2.22; Ta 0.71 -3.87 2.25; Ta -4.13 -0.52 2.21; Ta 3.29 -2.62 2.25; Al -4.33 -2.01 -0.22; N 1.64 -2.49 3.76; Al -4.30 2.26 -0.44; Al 4.47 1.99 -0.18; Al -4.33 0.13 -2.29; N -3.15 0.86 3.68; Al -1.43 -4.16 -2.33; Al 1.60 -4.17 -2.22; Al 4.60 -1.99 -0.21; Ta -3.87 2.39 2.18; Al -1.37 -2.04 -4.44; Al 4.58 0.06 -2.22; Al -1.35 4.36 -2.28; Al 1.60 4.27 -2.31; Al 1.61 -2.03 -4.42; Ru -2.98 -4.21 0.02; Al -1.37 2.19 -4.48; Ru -2.77 4.37 0.02; Al 1.61 2.18 -4.44; Ru 3.19 -4.15 0.08; Ru -2.87 0.08 -4.42; Ta 0.93 -0.94 5.13; N -1.02 -3.75 3.69; Ta -1.46 0.74 5.11; Ru 3.11 0.08 -4.40; N -3.44 -2.07 3.68; N 2.25 3.43 3.68; Ta 1.23 2.02 5.09; Ta 1.58 4.95 2.21; Ta 4.00 3.32 2.25; Ru -5.72 0.13 0.02; Ta -1.75 -2.21 5.10; N 4.31 -1.24 3.73; Ru 0.12 -4.13 -4.38; N -2.87 3.81 3.68; Ru 0.12 4.30 -4.40; Ru 6.18 0.09 0.08; N 4.62 1.73 3.74; N -0.17 5.08 3.67; Ta 3.61 0.31 5.12; Ta -1.17 3.68 5.11; Al 1.64 -6.23 -0.23; Ta 0.63 -3.91 5.13; Al -4.29 4.34 -2.30; Ta 5.96 -1.44 2.24; Al 4.62 -4.08 -2.20; Ru -5.78 -2.01 -2.34; Al -4.36 -2.04 -4.48; Al -4.34 2.22 -4.42; Ta -4.15 -0.54 5.10; Al -1.32 6.47 -0.44; N -0.76 -0.81 6.54; Al 4.59 -2.01 -4.36; Ru 0.10 -6.25 -2.22; Ru -5.83 2.24 -2.30; Ta 3.31 -2.65 5.14; Al -1.37 0.07 -6.53; Ru -2.87 -4.15 -4.42; Al 1.61 0.08 -6.54; Ru 3.11 -4.11 -4.34; Al 4.60 2.19 -4.42; N 1.32 -5.46 3.73; Ru -2.84 4.32 -4.38; Ta -3.63 5.27 2.25; Ta 2.99 -5.67 2.24; Ru 6.11 -1.98 -2.23; Ta -3.86 2.40 5.10; N 1.92 0.46 6.55; Ta 6.26 1.61 2.24; Ru 0.13 -2.03 -6.55; N 3.95 -4.22 3.72; N -0.46 2.15 6.54; Ru 0.13 2.18 -6.56; N -5.86 -0.42 3.68; Ta -0.88 6.61 2.19; Ta -6.61 1.04 2.24; N -5.57 2.52 3.69; Ru -5.59 4.44 -0.05; N 1.62 -2.51 6.57; Ta 3.92 3.27 5.12; Ta 1.53 4.96 5.10; Ru -5.82 0.10 -4.39; Ru 3.14 -6.21 -2.24; N -3.16 0.87 6.55; Ru -2.85 6.46 -2.30; Ru -2.86 -2.04 -6.56; Ta 5.58 -4.40 2.25; Ru -2.88 2.19 -6.53; Ru 6.09 0.10 -4.34; Ru 3.11 -2.01 -6.51; Al -7.17 2.35 -0.20; Ru 3.11 2.19 -6.56; Al -7.26 0.12 -2.31; N -1.06 -3.76 6.55; N -3.44 -2.07 6.54; N 2.22 3.41 6.54; Al 1.61 -6.22 -4.36; Al -4.21 6.58 -0.19; Al 1.62 -4.12 -6.46; Al -4.36 0.07 -6.52; Al -1.37 -4.13 -6.54; N 6.93 0.00 3.72; Al -1.38 4.29 -6.51; Al -1.36 6.43 -4.41; Al 7.61 0.14 -2.21; Al 4.60 0.10 -6.47; N 4.29 -1.25 6.57; Al 1.61 4.29 -6.52; Ta 5.98 -1.41 5.14; Ta 0.93 -0.95 7.99; N -2.86 3.81 6.56; N -2.59 6.74 3.69; Ta -1.45 0.75 7.98; N 6.64 -2.98 3.72; Ta 3.00 -5.63 5.14; N 4.60 1.71 6.56; Ta -3.57 5.35 5.12; Ta 6.29 1.56 5.13; N -0.17 5.09 6.55; Ta 1.23 2.02 7.98; Ta -6.55 1.13 5.12; Ta -0.88 6.62 5.10; Ta -1.75 -2.20 7.98; Ru -5.85 4.33 -4.35; Ru -8.56 0.22 -0.05; N 1.31 -5.47 6.57; Ru 0.10 0.07 -8.69; N 3.99 -4.22 6.58; Ta 3.60 0.30 8.00; N -5.84 -0.41 6.56; Ta 5.67 -4.37 5.13; Al -7.33 2.22 -4.40; Ta 8.56 -0.18 2.24; Al -4.36 4.32 -6.43; Ta -1.16 3.70 8.00; N 3.66 -7.20 3.71; Al -4.35 6.43 -4.39; Al 4.60 -4.11 -6.45; Ta 0.61 -3.92 8.00; N -5.55 2.54 6.57; Al -1.44 2.17 -8.61; Ru 0.13 -6.22 -6.51; Ru -5.87 -2.04 -6.53; Ru -5.84 2.20 -6.51; Ta -4.14 -0.52 8.00; Al -1.38 -2.06 -8.70; Al 1.64 -1.98 -8.68; Ta 3.29 -2.67 8.01; Ru -2.87 0.04 -8.63; Al 1.60 2.16 -8.70; Ru 6.09 -2.00 -6.48; Ru 3.14 0.11 -8.65; Ta -3.85 2.42 8.00; N -0.74 -0.78 9.36; Ta 3.91 3.27 7.99; Ru 3.11 -6.22 -6.49; Ta 1.53 4.97 7.98; Ru 0.15 -4.11 -8.65; Ru -2.86 6.42 -6.51; N 6.97 0.00 6.58; N 1.92 0.46 9.40; Ru 0.12 4.26 -8.63; N -0.43 2.16 9.41; Al -7.34 0.10 -6.43; N -2.57 6.76 6.57; N 6.67 -2.96 6.58; Ru -8.83 0.11 -4.35; N 1.57 -2.52 9.42; Al -4.42 -2.05 -8.61; Al -4.38 2.16 -8.63; N -3.12 0.90 9.42; Al 7.58 0.11 -6.45; Al 4.66 -2.00 -8.58; Ru 3.11 -4.09 -8.58; Ru -2.93 4.30 -8.58; Ru -2.89 -4.15 -8.68; Ta 8.65 -0.15 5.13; Al 4.62 2.24 -8.68; Ta 5.97 -1.41 8.02; N -1.06 -3.75 9.40; N -3.41 -2.05 9.41; N 2.24 3.44 9.36; Ta 2.99 -5.63 8.02; Ta -3.56 5.35 8.01; Ta 6.27 1.55 8.01; Ta -6.54 1.13 8.01; N 3.69 -7.17 6.58; N 4.25 -1.29 9.42; Ru -5.91 0.08 -8.58; Ta -0.87 6.64 8.00; Ru 6.09 0.13 -8.58; N -2.85 3.82 9.43; N 4.55 1.70 9.42; N -0.14 5.12 9.42; Al 1.68 -6.22 -8.58; Ta 5.68 -4.36 8.03; Al 1.64 0.10 -10.67; Al -1.40 6.37 -8.63; Al -1.49 -0.10 -10.74; Ta 0.90 -0.90 10.88; Ta -1.37 0.80 10.85; N 1.27 -5.51 9.42; Ru -0.16 2.08 -10.88; N 3.97 -4.23 9.45; N -5.83 -0.39 9.43; Ta 1.30 2.06 10.86; Ru 0.19 -2.03 -10.97; Ru -5.80 4.31 -8.56; Ta -1.68 -2.16 10.86; N -5.54 2.53 9.44; Al -4.44 0.04 -10.47; Al -1.45 4.26 -10.47; Ta 3.58 0.25 10.89; Ru 3.36 -1.91 -10.83; Al -1.35 -4.12 -10.67; Al -7.33 2.24 -8.61; Ru -3.14 -2.14 -10.88; Ru -2.99 2.11 -10.94; Al 1.75 -3.98 -10.68; Ta -1.12 3.71 10.91; Al 1.49 4.12 -10.74; Al -4.34 6.45 -8.61; Ta 0.60 -3.96 10.89; Ru 3.17 2.19 -10.97; Ta 3.19 -2.71 10.89; Ta -4.10 -0.51 10.91; Al 4.73 0.24 -10.68; N 6.95 -0.01 9.45; Ta -3.80 2.40 10.89; Ta 8.66 -0.14 8.03; N -2.56 6.75 9.44; N 6.67 -2.96 9.45; Ta 3.88 3.31 10.88; Ta 1.62 5.02 10.85; Al 4.63 -4.09 -10.45; Ru -8.78 0.10 -8.56; Al -4.36 4.30 -10.68; N 3.68 -7.17 9.45; Ru 0.37 -6.12 -10.83; Ta 5.91 -1.49 10.89; Ru -5.86 2.23 -10.92; Ta 6.17 1.51 10.89; Ru -0.01 6.33 -10.94; Ta 2.93 -5.71 10.89; Ta -3.55 5.37 10.90; Ru 6.18 -1.99 -10.92; Ta -6.53 1.15 10.90; Ta -0.81 6.62 10.89; Al 7.62 0.13 -10.45; Ru 3.20 -6.21 -10.92; Al -7.34 0.09 -10.68; Ru -2.88 6.44 -10.92; Ta 5.68 -4.37 10.94; Ta 8.66 -0.15 10.94"}, "run_times": ["relaxations with the learned potential PET-MAD, which propose the guest's sites, 3 runs (128 to 284 atoms): 52 to 378 s each on 16 vCPUs (AMD EPYC, Intel Xeon).", "r²SCAN relaxation, 3 runs (128 atoms): 128 to 453 s each on 8 vCPUs (AMD EPYC, Intel Xeon).", "r²SCAN single point, with a search for lower electronic states, in the DFT code, 3 runs (128 to 284 atoms): 37 to 447 s each on one H200.", "r²SCAN single point, with a search for lower electronic states, in the DFT code, 11 runs (128 to 284 atoms): 38 to 1,041 s each on one H100.", "PBEsol stresses of the perfect crystal, for its lattice, in the DFT code (2 atoms): 5 s on 16 vCPUs (AMD EPYC).", "PBEsol single point, with a search for lower electronic states, in the DFT code (128 atoms): 140 s on 16 vCPUs (AMD EPYC).", "PBEsol single point, with a search for lower electronic states, in the DFT code, 3 runs (128 to 284 atoms): 22 to 65 s each on one H200.", "RPBE stresses of the perfect crystal, for its lattice, in the DFT code (2 atoms): 5 s on 16 vCPUs (AMD EPYC).", "RPBE single point, with a search for lower electronic states, in the DFT code (128 atoms): 159 s on 16 vCPUs (AMD EPYC).", "RPBE single point, with a search for lower electronic states, in the DFT code, 5 runs (128 to 284 atoms): 24 to 141 s each on one H100.", "r²SCAN relaxation, 2 runs (284 atoms): 19 to 44 s each on one H200.", "r²SCAN relaxation, 10 runs (284 atoms): 569 to 2,003 s each on 16 vCPUs (AMD EPYC, AMD EPYC 9755, Intel Xeon, Intel Xeon Platinum 8375C).", "r²SCAN relaxation, 10 runs (284 atoms): 26 to 57 s each on one H100.", "PBEsol single point, with a search for lower electronic states, in the DFT code, 4 runs (284 atoms): 49 to 98 s each on one H100.", "RPBE single point, with a search for lower electronic states, in the DFT code, 2 runs (284 atoms): 50 to 96 s each on one H200."]}